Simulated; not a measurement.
{"formula": "Au4SnSb", "space_group": "F-43m", "property": "Mössbauer parameters", "of": {"nucleus": "121Sb"}, "method": {"name": "r²SCAN", "program": "dft", "known_error": "In our tests its isomer shifts missed 16 measured ones by 0.5 mm/s on average, and its quadrupole couplings missed 83 measured ones of various elements, three of them Sb's, by 10% in the median."}, "notes": ["The parameters are for atoms at rest. Velocities are for the γ ray of 37.13 keV.", "The isomer shift is against InSb, from the density at the nucleus by a straight line that is fitted to the measured shifts of 16 sites. In our tests that line put InSb itself at +0.47 mm/s, and not at zero. How well it ranks similar crystals hasn't been tested.", "The values leave out spin–orbit coupling.", "The remaining notes are on the crystal's structure and ground state.", "Another structure of this formula, one from Alexandria in space group P1, lies 99 meV per atom below the crystal."], "structure": {"cell": {"a": 7.94}, "sites": [["Au", "16e", 0.625, 0.625, 0.625], ["Sn", "4a", 0, 0, 0], ["Sb", "4c", 0.25, 0.25, 0.25]], "relaxed_in": "r²SCAN", "starting_structure": "a calculated one from the Alexandria database"}, "values": {"sites": {"Sb": {"isomer_shift_mm_per_s": -5.14, "quadrupole_coupling_mm_per_s": 0}}}, "ground_state": {"method": "r²SCAN", "program": "dft", "energy_above_hull_meV_per_atom": 148, "magnetic_order": "none"}, "notes_on_the_results": {"notes": ["By Löwdin's projections, Sb's valence shell holds 1.92 s and 3.28 p electrons. These counts move charge from anions to cations, so they compare only between sites with like neighbours, and to about 0.03 electron. In a few test crystals an s electron was worth about −19 mm/s of shift, and a p electron +1."]}, "run_times": {"this_property": ["r²SCAN single point with electric field gradients, 2 runs (6 atoms): 29 s (12×12×12 k-mesh) and 44 s (15×15×15 k-mesh) on 4 vCPUs (Intel Xeon).", "r²SCAN single point (6 atoms, 9×9×9 k-mesh): 28 s on 4 vCPUs (Intel Xeon).", "Together these used 6.7 vCPU-minutes."]}}